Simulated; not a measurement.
{"formula": "Cs3La2CeSe6", "space_group": "C2/m", "property": "refractive index and optical absorption", "method": {"name": "r²SCAN+rVV10 by independent particles, moved to HSE06's gap, without excitons, local fields, phonons or spin–orbit coupling", "program": "dft", "known_error": "We have no test on magnets, and in our tests on 54 other crystals with direct gaps over 1.2 eV, it missed the refractive index measured below the gap by 3% on average."}, "notes": ["Spin–orbit coupling, which is left out, splits a partly filled f shell, and may change the gap and this spectrum markedly.", "The onsets share the error of HSE06's gap. We have no test on such magnets, and in our tests on 44 magnetic insulators of 3d metals HSE06 missed the measured gap by 0.7 eV on average.", "Coordinates of k are in the reciprocal axes of the conventional cell.", "The remaining notes are on the crystal's structure and ground state.", "r²SCAN leaves the 4f electron of trivalent Ce at the Fermi level, which can make an insulator a metal. A partly filled 4f shell has several states in r²SCAN, and a calculation can end in one that is up to 0.1 eV per atom above the lowest.", "r²SCAN+rVV10 can choose the wrong magnetic order, or give one to a crystal that really has none."], "caution": "Some of these results are doubtful; see the notes after them.", "values": {"refractive_index_at_long_wavelengths": 2.05, "electronic_permittivity": 4.19, "refractive_index_at_589_nm": 2.11, "refractive_index_at_589_nm_by_polarisation": {"perpendicular to the ab plane": 2.06, "along a": 2.13, "along b": 2.13}, "birefringence_at_long_wavelengths": 0.067, "birefringence_at_589_nm": 0.078, "abbe_number": 24, "onset_of_direct_absorption_at_1_per_μm_eV": 3.25, "onset_above_band_gap_eV": 0.37, "onset_of_direct_absorption_at_10_per_μm_eV": 4.98, "direct_absorption_at_589_nm_per_μm": 0, "efficiency_of_an_ideal_solar_cell_0.5_μm_thick_by_direct_absorption_percent": 1.0}, "structure": {"cell": {"a": 7.688, "b": 13.317, "c": 8.702, "beta": 107.13}, "sites": [["Cs", "2a", 0, 0, 0], ["Cs", "4g", 0, 0.3328, 0], ["La", "4h", 0, 0.1666, 0.5], ["Ce", "2d", 0, 0.5, 0.5], ["Se", "4i", 0.2336, 0, 0.6928], ["Se", "8j", 0.2295, 0.3346, 0.6926]], "relaxed_in": "r²SCAN+rVV10", "starting_structure": "a calculated one from the Alexandria database"}, "ground_state": {"method": "r²SCAN+rVV10", "program": "dft", "energy_above_hull_meV_per_atom": 0, "magnetic_order": "ferromagnetic", "kind_of_order_is_decided_in_this_method": false}, "notes_on_the_results": {"notes": ["Every transition is moved up by 2.17 eV, which makes the least direct gap 3.10 eV, as in HSE06. The band gap in HSE06 is 2.89 eV, and without a phonon or the flip of a spin nothing is absorbed between the two.", "The transition across r²SCAN+rVV10's least direct gap, at the zone-boundary point k = (0, 1, 0), is weak: its Kane energy 2|p|²/m is 0.01 eV, as a mean over polarisations. The first transition at that point whose mean Kane energy is 1 eV or more lies 1.84 eV higher.", "Some polarisation reaches 1 per μm at 3.24 eV, but from 3.31 to 4.89 eV none does, and only at 4.90 eV do they all. The first polarisation lies along b and the last along b, 0° apart. In between, the strongest absorption falls back to 0.06 per μm, at 4.72 eV.", "Up to 10 eV, the mean ε₂, smoothed by 0.1 eV, has peaks of 5.8 at 6.2 eV and 8.9 at 8.8 eV.", "Sunlight (AM1.5G) offers 2.5 mA/cm² above the band gap of 2.89 eV, of which a film 500 nm thick on a mirror, with no reflection at its front, absorbs 0.4 by direct transitions. With only the radiative loss of a perfect absorber with that gap, a film's efficiency would be 1.0%. That is as uncertain as the absorption near the edge.", "The shift exceeds the gap that it corrects, so the strength of the absorption near the edge is uncertain. Where that absorption is strong, the index is uncertain too, even at long wavelengths. In a magnet one shift for all transitions is crude, and those within an ion's own shell, which colour many such crystals, are missing. r²SCAN+rVV10 misplaces the f levels of La and Ce, so the transitions from or to them are unreliable.", "A weaker band lies below the main absorption, and the onset at 1 per μm may be either's.", "The remaining notes are on the crystal's structure and ground state.", "The magnetic order is undecided, since the lowest states are too close to rank with confidence. The spins lie 7.7 Å or more apart and hardly couple, so they would be paramagnetic at all but the lowest temperatures.", "Beside the open 4f shell of trivalent Ce, the gap in r²SCAN+rVV10 usually opens at the 4f levels, and one of this size was typically a third of HSE06's in our tests."]}, "run_times": {"this_property": ["HSE06 single point with band energies (12 atoms, 3×3×3 k-mesh, bands at 7 k-points, spin-polarised): 9.6 min on 16 vCPUs (Intel Xeon).", "r²SCAN+rVV10 single point with independent-particle optics, 2 runs (12 atoms, 100 k-points, spin-polarised): 2.6 min (1 k-point for the optics, 57 empty bands) and 18 min (109 empty bands, k·p interpolation between the k-points) on 16 vCPUs (Intel Xeon).", "Together these used 8.1 vCPU-hours."]}}